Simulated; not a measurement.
{"formula": "Ba3LaIr2O9", "space_group": "C2/c", "property": "surface energy and work function", "of": {"face": "(1 1 0)", "termination": "Ba2O (out of Ba2Ir2O), with O at 0.25 Å, half a plane of O at 0.88 Å, 2 Ir (out of Ba2Ir2O) at 1.71 Å and 2 O at 2.40 Å beneath it as cut"}, "method": {"name": "r²SCAN on a slab", "program": "dft", "known_error": "In our r²SCAN tests on four faces of Fe and Ni, work functions were 0.25 to 1.0 eV too low, and Fe's mean surface energy matched measurement; other magnets' are untested."}, "notes": ["The slab was started in the crystal's magnetic order, and no other was tried at the face.", "The surface stress is rough: in our test on one face of a metal, it went from 0.8 to 1.9 N/m with the mesh and the thickness.", "The cut isn't flat, but goes round some atoms.", "The slab is bare and stoichiometric. A learned potential (PET-OMat) chose its cut and starting positions, from which r²SCAN relaxed it, with its middle held. A reconstruction may have been missed, and no other thickness was tried.", "The values leave out spin–orbit coupling.", "The remaining notes are on the crystal's structure and ground state.", "Without a U, r²SCAN can turn an insulating oxide or halide with moments into a metal.", "r²SCAN can give a metal moments that are too large, or that the real one lacks, and can choose the wrong order."], "caution": "The crystal's structure or ground state is in some doubt; see the notes after the results.", "structure": {"cell": {"a": 5.97, "b": 10.305, "c": 15.022, "beta": 91.07}, "sites": [["Ba", "4e", 0, 0.0017, 0.25], ["Ba", "8f", 0.0047, 0.3338, 0.6022], ["La", "4a", 0, 0, 0], ["Ir", "8f", 0.0103, 0.3336, 0.1678], ["O", "4e", 0, 0.4923, 0.25], ["O", "8f", 0.0207, 0.1779, 0.0951], ["O", "8f", 0.2083, 0.4082, 0.415], ["O", "8f", 0.2386, 0.2569, 0.2564], ["O", "8f", 0.252, 0.4093, 0.1]], "relaxed_in": "r²SCAN", "starting_structure": "a calculated one from the Materials Project", "slab": {"atoms": 60, "thickness_A": 10.3, "surface_cell": {"a": 5.95, "b": 15.02, "gamma": 90.5}}}, "values": {"surface_energy_J_per_m2": 1.17, "work_function_eV": 2.46, "tensile_surface_stress_averaged_over_directions_N_per_m": 0.7, "outer_atoms_move_out_from_slab_middle_A": {"Ba": -0.3, "O": -0.1}}, "ground_state": {"method": "r²SCAN", "program": "dft", "energy_above_hull_meV_per_atom": 0, "magnetic_order": "ferromagnetic", "kind_of_order_is_decided_in_this_method": false}, "notes_on_the_results": {"notes": ["The cut breaks 26.8 Ba–O (2.76 to 3.20 Å) and 4.5 La–O (2.33 to 2.34 Å) bonds per nm², besides 8.9 Ba–O (3.37 to 3.46 Å) contacts, for the two new faces together.", "The remaining notes are on the crystal's structure and ground state.", "The magnetic order is undecided, since the lowest states are too close to rank with confidence."]}, "run_times": {"this_property": ["The learned potential PET-OMat, first guess at the structure, which DFT may not use (30 atoms): 10 s on 4 vCPUs (Intel Xeon).", "The learned potential PET-OMat, screening and relaxations of candidate slabs, 4 runs: from 3.0 min (at most 96 atoms, 1 face) to 13 min (at most 96 atoms, 12 faces) on 16 vCPUs (AMD EPYC), summing to 26 min.", "r²SCAN relaxation in a fixed cell, 4 runs (spin-polarised, cell with vacuum): from 4.4 min (60 atoms, 21 k-points, 6 steps) to 28 min (90 atoms, 21 k-points, 8 steps) on 16 vCPUs, summing to 50 min.", "r²SCAN single point, 7 runs (spin-polarised): from 2.5 min (60 atoms, 300 k-points) to 19 min (90 atoms, 40 k-points, cell with vacuum) on 16 vCPUs, summing to 51 min.", "Together these used 34 vCPU-hours.", "These runs were for 4 cuts of its faces together."]}}